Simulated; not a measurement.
{"property": "formation energy and charge levels of a defect in a 2D semiconductor or insulator", "host": "monolayer SnS₂ (1T)", "formula": "SnS2", "defect": "vanadium (V) on a site of S", "symbol": "V_S", "series": ["Atoms on a site of S, in monolayer SnS₂, with what is put in changing", "Monolayers with V on the site of an anion, with the host changing"], "method": "Plane-wave PAW DFT in our DFT code, on a free-standing monolayer that repeats only in its plane, with no symmetry and no vibrations. r²SCAN+rVV10 made 120 rough relaxations in a cell of 36 sites at one k-point, from different sites, remade bonds, random moves and net spins, and from the lowest neutral shapes among 120 relaxations in a learned potential. The search had no starts from the learned potential PET-MAD. In 3,051 other cases its starts gave a neutral form over 0.1 eV (4% of a typical gap) below the other first starts' in 1.0%, and such a form of another defect in 2.4%. That test covered only neutral states. r²SCAN+rVV10 relaxed the lowest few at each charge in the main cell of 108 sites at Γ, and HSE06, which has no dispersion here, relaxed the lowest few of those, and each charge's shape at the next. r²SCAN+rVV10 also tried HSE06's lowest. rev-vdW-DF2 relaxed only r²SCAN+rVV10's lowest, or failing that HSE06's. Each of these three functionals has its own lattice, which is held. Forces were brought under 0.025 eV/Å. The charges from −2 to +2 were tried. The screened hybrid is a single point on HSE06's structure. It is r²SCAN with a share of exact exchange that follows the sheet's calculated screening, from 13% at short range to 100% at long range. Spin–orbit coupling is only in the values that name it, which are single points with any moment along the normal. Each listed charge's lowest state in the main cell was tested by our DFT code's search for lower electronic states. A charged cell is corrected to a lone defect by our own form of the dielectric-slab correction (after Komsa and others, Phys. Rev. X 4, 031044), with r²SCAN+rVV10's static polarisabilities and the far atoms' potentials.", "lab_check_and_known_error": "This kind missed its lab check for levels, sites and ionisation energies, and passed it for the type of doping. The levels were measured by tunnelling in Mo and W dichalcogenides on substrates, while these sheets are free, and are themselves uncertain by 0.1 to 0.35 eV. With spin–orbit shifts added, HSE06's one-electron levels missed 21 measured depths by 0.30 eV on average (14% of the gap, against a mark of 10%), mostly by being shallower, and ordered 87% of clearly different pairs rightly. Its charge transition levels missed 12 by 0.29 eV (15%), the screened hybrid's by 0.27 (14%), and both ordered only 55% rightly. HSE06 had the measured type of doping in 24 of 26 cases, and the site, shape or spin in 10 of 14, some of them measured on thicker crystals, and two hosts' ionisation energies missed by 3% on average. Before doubtful measurements were set aside those were 25 of 29, 10 of 15 and, for three hosts, 6%. No formation energy was checked against a measurement. In r²SCAN+rVV10, and mostly in Mo and W dichalcogenides, a cell about twice as large moved formation energies and levels by 0.02 eV on average (under 1% of the mean energy or gap), though a shallow carrier's can move by 0.2. In that functional VASP repeated 49 formation energies to 0.02 eV on average (0.7% of their mean size), and 99 levels to under 0.01 eV (0.3% of the gap). In 59 cases from across this kind, a search with three times the starts found an HSE06 state that was over 0.1 eV lower (4% of a typical gap) at 10 of 195 charges, by up to 0.85 eV, though at none in a Mo or W dichalcogenide.", "definitions": "A defect counts as named while its guests stay near their sites and no other atom leaves its own by most of a bond. Other defects of the same atoms, such as swaps, weren't searched in full. Charge transition levels are thermodynamic, between the lowest shapes and spins found at each charge, and include the weakly screened energy of charging a sheet in vacuum. Of the band gaps, only the screened hybrid's and G₀W₀'s have that energy too, so a level just beyond another method's edge (a negative depth) can be inside a free sheet's gap. The screened hybrid's depths can be a few tenths of an eV too large, as its gap is mostly wider than G₀W₀'s and lacks spin–orbit coupling. A substrate or a dielectric would narrow the gap, and make donors and acceptors shallower. A carrier spreads over the cell if its mean weight on the outer half of the atoms is over 60% of that on all. A charge that is only such a carrier isn't counted, and a method that doesn't hold a charge has no value for its levels. A defect that is positive at mid-gap acts as a donor, and one that is negative as an acceptor, while a neutral one may still be a deep trap. There two charges are given where a level lies within 0.1 eV, and a neutral defect's spread carrier counts as given up. The screening length is 2π times the in-plane polarisability. One-electron levels are Kohn–Sham eigenvalues above that method's valence band, aligned by the far atoms with no charge correction. They're among the ten bands on either side of the last filled one, less those that spread over the cell. Without spin or spin–orbit coupling each holds two electrons. HSE06's solid reservoirs have r²SCAN+rVV10's cells, which are scaled to its own minimum unless they hold layers, chains or molecules. In a limit that is rich in one of the host's elements, the monolayer sets the other's, and no further compound is considered. A method in which the monolayer is unstable against its elements has no such limits. Heights count from the bent sheet, and nearest atoms are in Å from the defect's middle, with z along the normal. Moments are Hirshfeld's. A small v is a vacancy.", "notes": ["HSE06 suits metals poorly, so its formation energies that rest on metallic vanadium are less sure, though the levels don't rest on that. In HSE06, r²SCAN+rVV10 and rev-vdW-DF2 that metal has a cohesion of about 3.5, 4.9 and 5.6 eV an atom.", "In HSE06 and r²SCAN+rVV10 neutral V_S is metastable, since the same atoms are lower as another defect, which is described at the end. No barrier between them was calculated, and no other neutral value is of that form.", "V_S(+2) fits the model of its charge poorly, so its correction is less sure.", "At the charge +1 the atoms ended as another defect than HSE06's, or didn't settle, in rev-vdW-DF2, so those values are left out.", "The charge +3 wasn't tried, and may be stable too."], "host_values": {"lattice_constants_Å": {"HSE06": [3.66], "r²SCAN+rVV10": [3.655], "rev-vdW-DF2": [3.683]}, "bonds_in_HSE06_Å": {"Sn–S": [2.56]}, "band_gap_eV": {"HSE06": 2.52, "screened hybrid": 3.58, "r²SCAN+rVV10": 1.95, "rev-vdW-DF2": 1.48, "r²SCAN+rVV10 with spin–orbit coupling": 1.96, "G₀W₀ from r²SCAN, on HSE06's structure": 3.38}, "valence_band_from_the_vacuum_eV": {"HSE06": -7.44, "screened hybrid": -8.03, "r²SCAN+rVV10": -7.11, "rev-vdW-DF2": -6.95, "r²SCAN+rVV10 with spin–orbit coupling": -7.11}, "static_screening_length_in_r²SCAN+rVV10_Å": 46.2, "carriers_trapped_by_the_perfect_sheet": {"about": "In the same cells and methods, the sheet with no defect was searched for a pair of holes or of electrons that traps itself, from joined atoms and broken bonds, and in HSE06 for a single carrier, from a few distortions. A positive depth means that they are lower trapped than in the band, and a negative one that the state is metastable. No barrier to trapping was calculated, and none of this was checked against a measurement.", "states": [{"carriers": "two holes", "structure_in_HSE06": "Of the host's atoms, these have drawn together: S–S from 3.66 to 2.11 Å. Of the host's atoms, these have drawn apart: S–Sn from 2.56 to 3.73 Å and S–Sn from 2.56 to 3.74 Å. The sheet bends by 0.2 Å across the cell.", "transition": "(+2/0)", "above_the_valence_band_eV": {"HSE06": 0.08, "screened hybrid": 0.51, "r²SCAN+rVV10": -0.37}}]}, "formation_energy_eV_per_formula_unit": {"HSE06": -1.36, "r²SCAN+rVV10": -1.38, "rev-vdW-DF2": -1.11}}, "formation_energy_when_neutral_eV": {"caution": "Some of these results are doubtful; see the notes after them.", "from non-magnetic bcc V and α-S": {"HSE06": 1.42, "r²SCAN+rVV10": 2.48, "rev-vdW-DF2": 2.27}, "on the two limits": "They are lower bounds, since a guest's own compounds with the host's elements may form first, which can raise them by several eV.", "Sn-rich, with V from non-magnetic bcc V": {"HSE06": 0.74, "r²SCAN+rVV10": 1.79, "rev-vdW-DF2": 1.72}, "S-rich, with V from non-magnetic bcc V": {"HSE06": 1.42, "r²SCAN+rVV10": 2.48, "rev-vdW-DF2": 2.27}, "notes_on_the_results": {"caution": ["At the charge 0 the same atoms were 1.3 eV lower as another defect, in HSE06, which isn't counted."]}}, "charge_with_the_Fermi_level_at_mid_gap": {"HSE06": "+1 or 0", "screened hybrid": "+1 or 0", "r²SCAN+rVV10": "+1 or 0"}, "charges_stable_within_the_gap": {"HSE06": [2, 1, 0], "screened hybrid": [2, 1, 0, -1, -2]}, "charge_transition_levels": [{"transition": "(+2/+1)", "caution": "Some of these results are doubtful; see the notes after them.", "from_the_vacuum_eV": {"HSE06": -6.31, "screened hybrid": -6.43, "r²SCAN+rVV10": -6.6, "r²SCAN+rVV10 with spin–orbit coupling": -6.58}, "above_the_valence_band_eV": {"HSE06": 1.13, "screened hybrid": 1.6, "r²SCAN+rVV10": 0.51, "r²SCAN+rVV10 with spin–orbit coupling": 0.53}, "below_the_conduction_band_eV": {"HSE06": 1.39, "screened hybrid": 1.99, "r²SCAN+rVV10": 1.44, "r²SCAN+rVV10 with spin–orbit coupling": 1.43}, "notes_on_the_results": {"caution": ["At the charge +2 the same atoms were 2.0 eV lower as another defect, in r²SCAN+rVV10's rough search, which isn't counted."]}}, {"transition": "(+1/0)", "caution": "Some of these results are doubtful; see the notes after them.", "from_the_vacuum_eV": {"HSE06": -6.13, "screened hybrid": -6.19, "r²SCAN+rVV10": -6.07, "r²SCAN+rVV10 with spin–orbit coupling": -6.07}, "above_the_valence_band_eV": {"HSE06": 1.32, "screened hybrid": 1.83, "r²SCAN+rVV10": 1.04, "r²SCAN+rVV10 with spin–orbit coupling": 1.04}, "below_the_conduction_band_eV": {"HSE06": 1.21, "screened hybrid": 1.75, "r²SCAN+rVV10": 0.91, "r²SCAN+rVV10 with spin–orbit coupling": 0.92}, "notes_on_the_results": {"caution": ["At the charge 0 the same atoms were 1.3 eV lower as another defect, in HSE06, which isn't counted."]}}, {"transition": "(0/-1)", "caution": "Some of these results are doubtful; see the notes after them.", "from_the_vacuum_eV": {"HSE06": -4.83, "screened hybrid": -4.93, "r²SCAN+rVV10": -5.07, "rev-vdW-DF2": -5.18, "r²SCAN+rVV10 with spin–orbit coupling": -5.06}, "above_the_valence_band_eV": {"HSE06": 2.61, "screened hybrid": 3.09, "r²SCAN+rVV10": 2.04, "rev-vdW-DF2": 1.77, "r²SCAN+rVV10 with spin–orbit coupling": 2.05}, "below_the_conduction_band_eV": {"HSE06": -0.08, "screened hybrid": 0.49, "r²SCAN+rVV10": -0.09, "rev-vdW-DF2": -0.28, "r²SCAN+rVV10 with spin–orbit coupling": -0.09}, "notes_on_the_results": {"caution": ["At the charge 0 the same atoms were 1.3 eV lower as another defect, in HSE06, which isn't counted. At the charge -1 the same atoms were 0.3 eV lower as another defect, in HSE06, which isn't counted."]}}, {"transition": "(-1/-2)", "caution": "Some of these results are doubtful; see the notes after them.", "from_the_vacuum_eV": {"HSE06": -4.61, "screened hybrid": -4.66, "r²SCAN+rVV10": -4.56, "rev-vdW-DF2": -4.67, "r²SCAN+rVV10 with spin–orbit coupling": -4.55}, "above_the_valence_band_eV": {"HSE06": 2.83, "screened hybrid": 3.36, "r²SCAN+rVV10": 2.56, "rev-vdW-DF2": 2.27, "r²SCAN+rVV10 with spin–orbit coupling": 2.56}, "below_the_conduction_band_eV": {"HSE06": -0.3, "screened hybrid": 0.22, "r²SCAN+rVV10": -0.6, "rev-vdW-DF2": -0.79, "r²SCAN+rVV10 with spin–orbit coupling": -0.6}, "notes_on_the_results": {"caution": ["At the charge -1 the same atoms were 0.3 eV lower as another defect, in HSE06, which isn't counted. At the charge -2 the same atoms were 1.6 eV lower as another defect, in r²SCAN+rVV10's rough search, which isn't counted."]}}], "agreement_of_the_methods": "HSE06, r²SCAN+rVV10 and rev-vdW-DF2 agree on the sign of the formation energy from the elements, and span 1.06 eV, or 43% of the largest. HSE06, screened hybrid and r²SCAN+rVV10 agree on its charge at mid-gap, though a level lies close to there. From the vacuum, the 3 functionals' (+2/+1) levels span 0.29 eV, or 11% of HSE06's gap. From the vacuum, the 3 functionals' (+1/0) levels span 0.12 eV, or 5% of HSE06's gap. From the vacuum, the 4 functionals' (0/-1) levels span 0.35 eV, or 14% of HSE06's gap. From the vacuum, the 4 functionals' (-1/-2) levels span 0.11 eV, or 4% of HSE06's gap.", "states": [{"charge": 2, "method": "HSE06", "net_spin_μB": 3, "structure": "One Sn lies 1.40 Å along the normal and 0.66 Å sideways from a site of Sn, with 4 S at 2.33, 2.38, 2.40 and 2.54 Å and 1 V at 3.00 Å. From it, that site's other neighbours are 1 S at 4.03 Å. One S lies 0.08 Å outwards and 1.03 Å sideways from a site of S, with 2 Sn at 2.45 and 2.60 Å and 1 V at 2.53 Å. From it, that site's other neighbours are 1 Sn at 3.76 Å. One V lies 1.14 Å along the normal and 0.88 Å sideways from a site of Sn, with 4 S at 2.42, 2.51 (×2) and 2.53 Å and 4 Sn at 3.00, 3.25, 3.32 and 3.34 Å. A site of S is empty, and around it Sn–Sn is 3.67 Å, against 3.66 Å in the perfect sheet. Of the host's atoms, these have drawn apart: S–Sn from 2.56 to 3.28 Å. The sheet bends by 0.3 Å across the cell.", "largest_moments_μB": ["V 2.69", "S 0.06"], "Bader_charges_e": ["Sn +1.58", "S -0.88", "V +1.24"], "one_electron_levels_in_the_gap_eV": {"HSE06": ["0.08: up, filled, 58% on V, 37% on S", "0.12: up, filled, 56% on V, 40% on S, 5% on Sn", "0.20: up, filled, 47% on V, 46% on S, 7% on Sn", "0.45: up, filled, 61% on S, 23% on Sn, 16% on V", "0.48: down, filled, 67% on S, 27% on Sn, 6% on V"], "r²SCAN+rVV10 with spin–orbit coupling": ["0.33: filled", "0.43: filled", "0.47: filled", "0.59: filled", "0.63: filled"]}, "charge_correction_eV": 2.49, "nearest_atoms": ["Sn -1.10 -1.19 -1.61", "S 2.13 1.05 1.48", "V -0.03 -0.17 1.00", "S -2.01 -1.67 0.70", "S 0.95 0.03 -1.31", "Sn -2.20 2.15 0.28", "S -2.87 0.18 -2.26", "S -0.50 -3.45 -2.03", "S 1.28 -2.14 1.50", "Sn 1.40 2.56 -0.30", "Sn 3.09 -1.02 0.24", "Sn 5.19 2.40 -0.24", "S 4.75 0.18 -1.27", "Sn -4.30 -0.84 -0.35", "S 1.38 4.43 1.38", "Sn -2.38 -4.22 -0.36", "S 6.74 1.29 1.42", "S 4.96 4.32 1.34", "S -4.21 -3.07 -1.65", "S -2.24 4.41 1.53", "S 4.99 -1.95 1.59", "Sn 1.34 -4.13 -0.08", "S 3.28 3.36 -1.61", "S -0.43 3.45 -1.56", "S -4.30 1.00 1.39"]}, {"charge": 1, "method": "HSE06", "net_spin_μB": 2, "structure": "One S lies 0.11 Å outwards and 1.28 Å sideways from a site of S, with 2 Sn at 2.44 and 2.61 Å and 1 V at 2.58 Å. From it, that site's other neighbours are 1 Sn at 3.98 Å. One V lies 0.25 Å beyond the sheet's outer plane of atoms, with 3 S at 2.31, 2.47 and 2.58 Å and 2 Sn at 2.63 and 3.30 Å. A site of S is empty, and around it Sn–Sn is 3.59, 3.72 and 3.82 Å, against 3.66 Å in the perfect sheet. Those two sites are 3.66 Å apart, in one plane of atoms. Of the host's atoms, these have drawn apart: S–Sn from 2.56 to 3.18 Å and S–Sn from 2.56 to 3.29 Å. The sheet bends by 0.3 Å across the cell.", "largest_moments_μB": ["V 2.25", "Sn -0.09", "S -0.05", "S -0.05"], "Bader_charges_e": ["S -0.91", "V +1.23"], "one_electron_levels_in_the_gap_eV": {"HSE06": ["0.08: up, filled, 75% on S, 17% on V, 8% on Sn", "0.12: up, filled, 63% on S, 31% on V, 5% on Sn", "0.53: up, filled, 65% on S, 23% on Sn, 12% on V", "0.47: down, filled, 65% on S, 22% on Sn, 13% on V", "0.75: down, filled, 56% on S, 29% on Sn, 15% on V"], "r²SCAN+rVV10 with spin–orbit coupling": ["0.00: filled", "0.42 (×2): filled", "0.52: filled", "0.60: filled", "0.69: filled", "1.59: empty", "1.85: empty"]}, "charge_correction_eV": 0.66, "nearest_atoms": ["S 0.84 0.22 1.29", "V -1.36 -1.13 1.43", "Sn -3.26 1.30 0.28", "S 0.18 -2.86 1.27", "Sn 0.33 1.62 -0.64", "S -3.33 -2.61 1.36", "Sn 1.91 -1.67 -0.15", "Sn -1.67 -1.59 -1.14", "Sn 4.16 1.67 -0.36", "S 0.33 3.56 1.18", "S 0.42 -0.58 -2.08", "S 3.77 -2.61 1.37", "S 3.81 -0.53 -1.45", "S 5.66 0.55 1.34", "S 3.90 3.56 1.25", "S -3.27 3.64 1.52", "S -1.61 2.59 -1.63", "S -5.34 0.32 1.55", "S 2.25 2.63 -1.73"], "next_states_found": [{"higher_by_eV": {"HSE06": 0.11}, "net_spin_μB": 4, "structure": "One S lies 0.12 Å outwards and 1.15 Å sideways from a site of S, with 2 Sn at 2.43 and 2.59 Å and 1 V at 2.58 Å. From it, that site's other neighbours are 1 Sn at 3.86 Å. One V lies 0.21 Å beyond the sheet's outer plane of atoms, in a hollow, with 3 S at 2.41, 2.51 and 2.58 Å and 2 Sn at 2.73 and 3.27 Å. A site of S is empty, and around it Sn–Sn is 3.72, 3.75 and 3.99 Å, against 3.66 Å in the perfect sheet. Those two sites are 3.66 Å apart, in one plane of atoms. Of the host's atoms, these have drawn apart: S–Sn from 2.56 to 3.11 Å and S–Sn from 2.56 to 3.50 Å. The sheet bends by 0.3 Å across the cell."}, {"higher_by_eV": {"HSE06": 0.13}, "net_spin_μB": 2, "structure": "One S lies 1.08 Å sideways from a site of S, with 2 Sn at 2.45 and 2.63 Å and 1 V at 2.49 Å. From it, that site's other neighbours are 1 Sn at 3.50 Å. One Sn lies 1.42 Å along the normal and 0.64 Å sideways from a site of Sn, with 4 S at 2.33, 2.38 (×2) and 2.55 Å and 1 V at 2.97 Å. From it, that site's other neighbours are 1 S at 4.01 Å. One V lies 1.09 Å along the normal and 0.87 Å sideways from a site of Sn, with 4 S at 2.42, 2.49 and 2.51 (×2) Å and 4 Sn at 2.97, 3.23 and 3.38 (×2) Å. A site of S is empty, and around it Sn–Sn is 3.68 Å, against 3.66 Å in the perfect sheet. Of the host's atoms, these have drawn apart: S–Sn from 2.56 to 3.30 Å. The sheet bends by 0.4 Å across the cell."}]}, {"charge": 0, "method": "HSE06", "net_spin_μB": 3, "structure": "One S lies 0.08 Å outwards and 1.24 Å sideways from a site of S, with 2 Sn at 2.43 and 2.59 Å and 1 V at 2.61 Å. From it, that site's other neighbours are 1 Sn at 3.92 Å. One V lies 0.29 Å beyond the sheet's outer plane of atoms, in a hollow, with 3 S at 2.40, 2.53 and 2.61 Å and 2 Sn at 2.61 and 3.41 Å. A site of S is empty, and around it Sn–Sn is 3.59, 3.70 and 3.76 Å, against 3.66 Å in the perfect sheet. Those two sites are 3.66 Å apart, in one plane of atoms. Of the host's atoms, these have drawn apart: S–Sn from 2.56 to 3.02 Å, S–Sn from 2.56 to 3.24 Å and S–Sn from 2.56 to 3.48 Å. The sheet bends by 0.3 Å across the cell.", "largest_moments_μB": ["V 2.77"], "Bader_charges_e": ["S -0.92", "V +1.13"], "one_electron_levels_in_the_gap_eV": {"HSE06": ["0.40: up, filled, 50% on S, 38% on V, 12% on Sn", "0.59: up, filled, 46% on V, 39% on S, 15% on Sn", "0.64: up, filled, 67% on V, 28% on S, 5% on Sn", "0.74: up, filled, 59% on V, 34% on S, 7% on Sn", "0.94: up, filled, 48% on S, 27% on V, 25% on Sn", "0.69: down, filled, 67% on S, 25% on Sn, 7% on V", "1.03: down, filled, 54% on S, 33% on Sn, 13% on V"], "r²SCAN+rVV10 with spin–orbit coupling": ["0.06 (×2): filled", "0.45: filled", "0.66 (×2): filled", "0.87: filled", "1.08: filled", "1.21 (×2): filled"]}, "nearest_atoms": ["S 0.85 0.24 1.27", "V -1.33 -1.18 1.50", "Sn -3.31 1.35 0.34", "S 0.31 -2.92 1.42", "Sn 0.30 1.58 -0.69", "S -3.40 -2.63 1.44", "Sn 1.87 -1.68 -0.13", "Sn -1.68 -1.53 -1.07", "Sn 4.13 1.66 -0.35", "S 0.30 3.57 1.18", "S 3.79 -0.53 -1.43", "S 0.44 -0.58 -2.11", "S 3.80 -2.62 1.37", "S 3.88 3.56 1.26", "S 5.65 0.56 1.35", "S -3.31 3.74 1.53", "S -1.61 2.63 -1.66", "S -5.42 0.33 1.59", "S 2.24 2.65 -1.73"], "next_states_found": [{"higher_by_eV": {"HSE06": 0.06}, "net_spin_μB": 3, "structure": "One Sn lies 1.50 Å along the normal and 0.54 Å sideways from a site of Sn, with 4 S at 2.35 (×2), 2.39 and 2.60 Å and 1 V at 2.87 Å. From it, that site's other neighbours are 1 S at 3.94 Å. One V lies 0.57 Å inwards and 1.22 Å sideways from a site of S, with 3 S at 2.49 Å and 3 Sn at 2.82, 2.87 and 3.03 Å. Those two sites are 2.56 Å apart. Of the host's atoms, these have drawn apart: S–Sn from 2.56 to 3.03 Å and S–Sn from 2.56 to 3.34 Å. The sheet bends by 0.5 Å across the cell."}, {"higher_by_eV": {"HSE06": 0.48}, "net_spin_μB": 1, "structure": "One S lies 0.26 Å beyond the sheet's outer plane of atoms, bridging two atoms, with 1 V at 2.38 Å and 2 Sn at 2.42 and 2.88 Å. One V lies 0.26 Å beyond the sheet's outer plane of atoms, in a hollow, with 3 S at 2.26, 2.38 and 2.45 Å and 2 Sn at 2.63 and 3.33 Å. A site of S is empty, and around it Sn–Sn is 3.61, 3.65 and 3.67 Å, against 3.66 Å in the perfect sheet. A site of S is empty, and around it Sn–Sn is 3.68, 3.96 and 3.98 Å, against 3.66 Å in the perfect sheet. Those two sites are 3.66 Å apart, in one plane of atoms. Of the host's atoms, these have drawn apart: S–Sn from 2.56 to 3.27 Å and S–Sn from 2.56 to 3.33 Å. The sheet bends by 0.3 Å across the cell. Its moments are opposed (a broken-symmetry state), so this isn't a true gap between multiplets."}]}, {"charge": -1, "method": "HSE06", "net_spin_μB": 2, "structure": "One Sn lies 1.13 Å along the normal and 0.14 Å sideways from a site of Sn, with 3 S at 2.44 (×2) and 2.48 Å and 1 V at 2.61 Å. From it, that site's other neighbours are 2 S at 3.20 and 3.32 Å. One V lies 0.05 Å inwards and 1.38 Å sideways from a site of S, with 2 S at 2.36 and 2.42 Å and 3 Sn at 2.61, 3.08 and 3.12 Å. Those two sites are 2.56 Å apart. Of the host's atoms, these have drawn apart: S–Sn from 2.56 to 3.06 Å. The sheet bends by 0.2 Å across the cell.", "largest_moments_μB": ["V 2.30", "Sn -0.08", "S -0.06", "S -0.05"], "Bader_charges_e": ["Sn +1.17", "V +1.12"], "one_electron_levels_in_the_gap_eV": {"HSE06": ["0.00: up, filled, 71% on S, 21% on V, 8% on Sn", "0.12 (×2): up, filled, 72% on S, 20% on V, 8% on Sn", "0.14: up, filled, 80% on S, 12% on V, 8% on Sn", "0.21: up, filled, 64% on S, 28% on V, 8% on Sn", "0.63: up, filled, 64% on S, 19% on Sn, 17% on V", "1.08: up, filled, 58% on S, 26% on Sn, 16% on V", "0.12: down, filled, 92% on S, 8% on Sn", "0.56: down, filled, 69% on S, 21% on Sn, 10% on V", "0.94: down, filled, 52% on S, 28% on Sn, 20% on V", "1.15: down, filled, 62% on S, 30% on Sn, 8% on V"], "r²SCAN+rVV10 with spin–orbit coupling": ["0.09 (×3): filled", "0.11: filled", "0.15 (×2): filled", "0.25: filled", "0.48: filled", "0.54: filled", "0.65: filled", "0.84 (×2): filled", "1.06: filled", "1.09: filled", "1.80: empty"]}, "charge_correction_eV": 0.55, "nearest_atoms": ["Sn 0.74 0.43 -1.30", "V 0.24 0.11 1.24", "S 0.70 2.42 1.20", "Sn -2.67 0.47 0.20", "Sn -0.94 -2.46 0.03", "S 2.55 -0.62 1.27", "S -1.12 1.82 -2.06", "S 1.07 -1.84 -2.12", "S 2.85 1.65 -1.79", "Sn 2.63 3.63 -0.14", "Sn 4.45 0.47 -0.11", "S -2.78 -3.67 1.53", "S -2.91 -1.62 -1.46", "Sn -1.07 3.64 -0.25", "Sn 2.64 -2.68 -0.25", "S -4.67 -0.56 1.59", "S 1.06 -3.78 1.38", "S -2.80 2.90 1.44"], "next_states_found": [{"higher_by_eV": {"HSE06": 0.04}, "net_spin_μB": 2, "structure": "One V lies 0.30 Å beyond the sheet's outer plane of atoms, with 2 S at 2.41 Å and 2 Sn at 2.60 and 3.41 Å. A site of S is empty, and around it Sn–Sn is 3.55, 3.58 and 3.62 Å, against 3.66 Å in the perfect sheet. Of the host's atoms, these have drawn apart: S–Sn from 2.56 to 3.34 Å and S–Sn from 2.56 to 3.36 Å. The sheet bends by 0.3 Å across the cell. Its moments are opposed (a broken-symmetry state), so this isn't a true gap between multiplets."}, {"higher_by_eV": {"HSE06": 0.06}, "net_spin_μB": 4, "structure": "One V lies 0.35 Å beyond the sheet's outer plane of atoms, with 2 S at 2.40 Å and 2 Sn at 2.61 and 3.50 Å. A site of S is empty, and around it Sn–Sn is 3.56 (×2) and 3.65 Å, against 3.66 Å in the perfect sheet. Of the host's atoms, these have drawn apart: S–Sn from 2.56 to 3.36 Å and S–Sn from 2.56 to 3.37 Å. The sheet bends by 0.2 Å across the cell."}]}, {"charge": -2, "method": "HSE06", "net_spin_μB": 3, "structure": "One V lies 0.07 Å beyond the sheet's outer plane of atoms, with 2 S at 2.46 Å and 3 Sn at 2.59 and 3.15 (×2) Å. A site of S is empty, and around it Sn–Sn is 3.40 and 3.63 (×2) Å, against 3.66 Å in the perfect sheet. Of the host's atoms, these have drawn apart: S–Sn from 2.56 to 3.05 Å (×2) and S–Sn from 2.56 to 3.37 Å (×2). The sheet bends by 0.3 Å across the cell.", "largest_moments_μB": ["V 2.82"], "Bader_charges_e": ["V +1.03"], "one_electron_levels_in_the_gap_eV": {"HSE06": ["0.12: up, filled, 92% on S, 8% on Sn", "0.21 (×2): up, filled, 92% on S, 8% on Sn", "0.46: up, filled, 60% on S, 26% on V, 14% on Sn", "0.71 (×2): up, filled, 66% on V, 29% on S, 6% on Sn", "0.87: up, filled, 41% on S, 40% on V, 19% on Sn", "1.14: up, filled, 43% on V, 39% on S, 18% on Sn", "1.31: up, filled, 57% on S, 27% on Sn, 15% on V", "0.13: down, filled, 92% on S, 8% on Sn", "0.21 (×2): down, filled, 92% on S, 8% on Sn", "0.71: down, filled, 70% on S, 22% on Sn, 8% on V", "1.29 (×2): down, filled, 58% on S, 32% on Sn, 11% on V"], "r²SCAN+rVV10 with spin–orbit coupling": ["0.12 (×2): filled", "0.22 (×3): filled", "0.24: filled", "0.50: filled", "0.68: filled", "0.81: filled", "1.02: filled", "1.11: filled", "1.20 (×2): filled", "1.44 (×2): filled"]}, "charge_correction_eV": 2.32, "nearest_atoms": ["V 0.63 0.36 1.29", "Sn -0.59 -2.30 0.12", "Sn -2.29 0.64 0.12", "S 2.95 -0.45 1.33", "S 1.08 2.78 1.33", "Sn 1.06 0.61 -1.25", "S -2.56 -1.48 -1.47", "S -2.49 -3.54 1.57", "S -4.32 -0.39 1.57", "S 1.46 -3.65 1.45", "S -2.43 3.09 1.45"]}], "lowest_neutral_shapes_of_the_search": [{"method": "r²SCAN+rVV10, roughly, in the small cell", "above_the_lowest_eV": 0.0, "net_spin_μB": 3, "structure": "One S lies 0.10 Å outwards and 1.29 Å sideways from a site of S, with 2 Sn at 2.45 and 2.60 Å and 1 V at 2.57 Å. From it, that site's other neighbours are 1 Sn at 3.92 Å. One V lies 0.27 Å beyond the sheet's outer plane of atoms, in a hollow, with 3 S at 2.36, 2.49 and 2.57 Å and 2 Sn at 2.60 and 3.37 Å. A site of S is empty, and around it Sn–Sn is 3.60, 3.64 and 3.72 Å, against 3.66 Å in the perfect sheet. Those two sites are 3.65 Å apart, in one plane of atoms. Of the host's atoms, these have drawn apart: S–Sn from 2.57 to 3.25 Å and S–Sn from 2.57 to 3.46 Å. The sheet bends by 0.3 Å across the cell."}, {"method": "r²SCAN+rVV10, roughly, in the small cell", "above_the_lowest_eV": 0.01, "net_spin_μB": 3, "structure": "One S lies 1.13 Å outwards and 0.16 Å sideways from a site of S, with 2 Sn at 2.41 and 2.48 Å. From it, that site's other neighbours are 1 Sn at 3.93 Å. One S lies 0.33 Å inwards and 1.36 Å sideways from a site of S, with 2 Sn at 2.48 and 2.55 Å and 1 V at 2.52 Å. From it, that site's other neighbours are 1 Sn at 3.79 Å. One V lies 0.04 Å beyond the sheet's outer plane of atoms, in a hollow, with 3 S at 2.39, 2.49 and 2.52 Å and 2 Sn at 2.62 and 3.20 Å. A site of S is empty, and around it Sn–Sn is 3.43, 3.65 and 3.88 Å, against 3.66 Å in the perfect sheet. Of the host's atoms, these have drawn apart: S–Sn from 2.57 to 3.36 Å, S–Sn from 2.57 to 3.43 Å and S–Sn from 2.57 to 3.71 Å. The sheet bends by 0.3 Å across the cell."}, {"method": "r²SCAN+rVV10, roughly, in the small cell", "above_the_lowest_eV": 0.15, "net_spin_μB": 3, "structure": "One Sn lies 1.48 Å along the normal and 0.53 Å sideways from a site of Sn, with 4 S at 2.35, 2.37, 2.40 and 2.68 Å and 1 V at 2.78 Å. From it, that site's other neighbours are 1 S at 3.89 Å. One V lies 0.62 Å inwards and 1.25 Å sideways from a site of S, with 3 S at 2.46 (×2) and 2.50 Å and 3 Sn at 2.78, 2.80 and 2.99 Å. Those two sites are 2.57 Å apart. Of the host's atoms, these have drawn apart: S–Sn from 2.57 to 3.19 Å. The sheet bends by 0.3 Å across the cell."}, {"method": "r²SCAN+rVV10, roughly, in the small cell", "above_the_lowest_eV": 0.31, "net_spin_μB": 1, "structure": "One S lies 1.31 Å from the sheet's middle plane, bridging two atoms, with 1 V at 2.26 Å and 2 Sn at 2.45 and 2.87 Å. One V lies 0.22 Å beyond the sheet's outer plane of atoms, in a hollow, with 3 S at 2.26, 2.29 and 2.34 Å and 2 Sn at 2.64 and 3.28 Å. A site of S is empty, and around it Sn–Sn is 3.46, 3.69 and 3.80 Å, against 3.66 Å in the perfect sheet. A site of S is empty, and around it Sn–Sn is 3.92, 3.99 and 4.04 Å, against 3.66 Å in the perfect sheet. Those two sites are 3.65 Å apart, in one plane of atoms. Of the host's atoms, these have drawn apart: S–Sn from 2.57 to 3.18 Å, S–Sn from 2.57 to 3.39 Å, S–Sn from 2.57 to 3.62 Å and S–Sn from 2.57 to 3.76 Å. The sheet bends by 0.4 Å across the cell."}], "the_same_neutral_atoms_as_another_defect": {"lower_by_eV": {"HSE06": 1.27, "r²SCAN+rVV10": 1.76}, "method": "HSE06", "net_spin_μB": 1, "structure": "One V lies 2.59 Å inwards and 0.07 Å sideways from a site of S, with 3 S at 2.24 and 2.34 (×2) Å and 3 Sn at 2.64 Å. Of the host's atoms, these have drawn apart: S–Sn from 2.56 to 3.04 Å (×2) and S–Sn from 2.56 to 3.15 Å (×2)."}, "run_times": ["r²SCAN+rVV10 single point in our DFT code (36 atoms): 12 s on 4 vCPUs (AMD EPYC).", "r²SCAN+rVV10 rough relaxations of the search, up to eight in turn, in our DFT code, 24 runs (36 atoms): 77 to 1,236 s each on 4 vCPUs (AMD EPYC 9755).", "relaxations with a learned potential, and not DFT (36 atoms): 6 s on one shared H100.", "r²SCAN+rVV10 single point in our DFT code, 7 runs (108 atoms): 27 to 235 s each on 16 vCPUs (AMD EPYC, AMD EPYC 9755).", "r²SCAN+rVV10 relaxation in our DFT code, 18 runs (108 atoms): 222 to 1,269 s each on 16 vCPUs (AMD EPYC 9755, Intel Xeon 6975P-C, Intel Xeon Platinum 8488C).", "HSE06 single point in our DFT code (108 atoms): 14 s on one H100.", "HSE06 relaxation in our DFT code, 31 runs (108 atoms): 17 to 70 s each on one H100.", "r²SCAN+rVV10 search for a lower electronic state in our DFT code, 7 runs (108 atoms): 355 to 503 s each on 16 vCPUs (AMD EPYC 9755).", "HSE06 search for a lower electronic state in our DFT code, 8 runs (108 atoms): 34 to 55 s each on one H100.", "screened hybrid single point in our DFT code (108 atoms): 26 s on one H200.", "screened hybrid single point with a search for a lower electronic state in our DFT code, 5 runs (108 atoms): 79 to 110 s each on one H100.", "rev-vdW-DF2 single point in our DFT code (108 atoms): 23 s on 16 vCPUs (AMD EPYC).", "rev-vdW-DF2 relaxation with a search for a lower electronic state in our DFT code, 5 runs (108 atoms): 304 to 551 s each on 16 vCPUs (AMD EPYC 9755).", "r²SCAN+rVV10 spin–orbit single point in our DFT code (108 atoms): 13 s on one H200.", "r²SCAN+rVV10 spin–orbit single point with a search for a lower electronic state in our DFT code, 5 runs (108 atoms): 25 to 35 s each on one H100."]}